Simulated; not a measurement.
{"formula": "ZrRhIr", "space_group": "P6_3/mmc", "property": "Bader charges", "method": {"name": "r²SCAN, with Bader's analysis of the density", "program": "our DFT code", "known_error": "In our tests on over 100 crystals, our DFT code's and VASP's mean charges of an element differed by 0.01 e in the median, and by about 0.3 e at most, in perchlorates, where our DFT code's match a calculation with all the electrons."}, "notes": ["A Bader charge is not an oxidation state: in a salt it's usually smaller, and in an alloy it also counts how the atoms share the space.", "Our own script averages the atoms' charges, and gives any maximum of the density on a bond between two like atoms of a non-metal or metalloid to those atoms.", "Electrons between the atoms, as in an electride, count as an atom's unless the density has a maximum there.", "The values leave out spin–orbit coupling."], "structure": {"cell": {"a": 4.493, "c": 5.523}, "sites": [["Zr", "2c", "1/3", "2/3", 0.25], ["Rh", "2d", "1/3", "2/3", 0.75], ["Ir", "2a", 0, 0, 0]], "relaxed_in": "r²SCAN", "starting_structure": "a calculated one from the Alexandria database"}, "values": {"mean_charges_e": {"Zr": 1.77, "Rh": -0.81, "Ir": -0.95}, "mean_basin_volumes_Å3": {"Zr": 11.7, "Rh": 17.0, "Ir": 19.5}}, "ground_state": {"method": "r²SCAN", "program": "our DFT code", "energy_above_hull_meV_per_atom": 57, "magnetic_order": "none"}, "run_times": {"this_property": ["Our DFT code, r²SCAN single point with Bader charges (6 atoms, 1,089 k-points): 20 s on 4 vCPUs (Intel Xeon)."]}}